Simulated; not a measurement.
{"layers_of": "NH3", "formula": "H3N", "series": "Only the coverage changes.", "face": "hexagonal MoSi₂(10-11)", "about": "Part of a network of reactions for the thermal atomic layer deposition of MoSi2 on itself. The slab was cut from the crystal at rev-vdW-DF2's lattice (a = 4.612, c = 6.600 Å), and is 6.8 Å thick, with its lowest 45% of atoms held and Si outermost. In rev-vdW-DF2 it had the lowest surface energy, by only 0.7%, of 24 endings of 6 low-index faces that aren't polar, each in its smallest cell, at chemical potentials midway between those of the film's equilibria with its two neighbouring solids. In rev-vdW-DF2's tests of this slab with Cl, CO and an adatom, a finer k-mesh than the energies' moved an energy of adsorption by up to 0.02 eV (1.5%), a wider cell (where the site was the same) by 0.02 eV (1.3%), and more held layers by 0.03 eV (2.0%), where the percentages are of those energies' mean size. The solid MoSi2 of a cycle's reactions is the usual form, against which this one's static energy is +0.028 eV an atom in rev-vdW-DF2. The film is taken to be this form of the crystal, though it may grow in another, or be amorphous.", "method": "Plane-wave PAW DFT in our DFT code. rev-vdW-DF2 made the structures and vibrations, from starts that learned potentials proposed, and r²SCAN+rVV10, optB88-vdW and RPBE are single points on those structures. optB88-vdW is close kin to rev-vdW-DF2, so their agreement shows little. RPBE has no dispersion, so it binds large fragments too weakly, to the slab and to each other. A star marks what is adsorbed. Energies are electronic, with no zero-point energy unless they say so. PET-MAD ran with D3 dispersion. The slab is Mo18Si42, with its lowest 27 atoms held, in a cell of 1.07 nm² by 22.5 Å, with a dipole correction. Its k-mesh is 2×2 shifted for structures and 3×3 for energies, which are extrapolated from a Gaussian smearing of 0.2 eV. Each energy had a search for lower electronic states. rev-vdW-DF2's also tested for a magnet, and the other methods have spin only where it found one. Each layer is the lowest that was found with every copy whole and touching the slab, and with no atom of the slab over about 1.8 Å from its site. It has to repeat with the cell, so an order that doesn't fit is missed. Copies may not come within bonding distance, of about 1.25 single bonds, except by metal, Si or B atoms, or as bare P. Nothing here tests a layer against breaking up, or against a compound of the film.", "known_errors": ["Against 9 binding energies of H, O and small molecules on Ru, Rh and Ir, derived from measurements, the mean absolute error was 0.33 eV (29% of the mean size) in rev-vdW-DF2, 0.49 (43%) in r²SCAN+rVV10, 0.33 (29%) in optB88-vdW and 0.29 (25%) in RPBE. In rev-vdW-DF2, all of them were too strong. RPBE's error is mostly that of NH₃ and two alkanes, which it binds too weakly or not at all. In rev-vdW-DF2, 7 differences between them of over 0.2 eV (0.61 on average) were 25% off, and 100% had the right sign. So rev-vdW-DF2 missed our pass mark (0.2 eV and 25%, with differences under 50% off and 85% right in sign). Trends between faces are barely tested. No measured case had a halogen, a precursor or a large ligand, or was on Mo or a compound.", "Against the 7 densest layers seen in vacuum on Ru and Rh, the mean absolute error was 0.10 of a layer (17% of the mean size) in rev-vdW-DF2, 0.14 (23%) in r²SCAN+rVV10, 0.10 (17%) in optB88-vdW and 0.08 (14%) in RPBE. Ours end where one more molecule binds by under 30 kT, partly at assumed temperatures, and Cl's and Br's were 56% and 31% too dense in rev-vdW-DF2, though slow sticking may limit the measured ones. Against 2 measured falls of binding with coverage on Ru, the mean absolute error was 0.18 eV (41% of the mean size) in rev-vdW-DF2, 0.15 (34%) in r²SCAN+rVV10, 0.18 (40%) in optB88-vdW and 0.07 (16%) in RPBE. So rev-vdW-DF2 met our pass mark (20% in the layers, and 0.2 eV and 50% in the falls). No measured case was of a large ligand, or on Mo or a compound.", "For 42 random fragments and faces, a search twice as long from another seed differed by 0.010 eV a copy on average over 216 counts (4% of their mean change with coverage), and 0.24 at worst, where no atom of the slab had moved by over 0.8 Å. Where one had, it was 0.037 eV a copy on average over 69 counts (11% of their mean change with coverage), and 0.23 at worst.", "In 54 random cases with no spin in the narrower cells, VASP's r²SCAN+rVV10 gave the changes in a copy's mean energy with coverage within 0.011 eV of this program's on average (2.4% of their mean size), and 0.05 eV at worst."], "search": "At each count the learned potential PET-MAD began 64 to 96 relaxations, of ordered and random arrangements and of changes to the lowest. Another learned potential also ranked the lowest, with short anneals. DFT relaxed up to 4 of each count, and a lower one may exist.", "reaction": "NH3(g) → NH3*", "how_to_read": "A further copy's energy is the mean for those added since the row before. Structures have z from the clean slab's highest atom, and leave out H. Distances between copies leave out H. Only the last listed copy vibrates, with everything else still, and it needn't be a typical one.", "clean_face_in_rev-vdW-DF2": {"sides_Å": [[10.36, 0.0], [-1.12, 10.3]], "repeats_of_its_smallest_cell": 3, "work_function_eV": 5.07, "highest_atoms_Å": "Si 7.35 4.27 -2.24; Si 4.27 0.84 -2.24; Si 0.07 7.71 -2.24; Mo 5.42 5.99 -2.35; Mo 2.34 2.56 -2.35; Mo 8.50 9.43 -2.35; Mo 9.78 3.63 -1.65; Mo 6.70 0.19 -1.65; Mo 2.50 7.06 -1.65; Mo 5.26 3.06 -1.21; Mo 1.06 9.92 -1.21; Mo 8.34 6.49 -1.21; Si 0.32 1.28 -1.00; Si 6.47 8.15 -1.00; Si 3.40 4.71 -1.00; Si 7.66 2.41 -0.60; Si 3.46 9.27 -0.60; Si 0.38 5.84 -0.60; Si 1.50 3.45 0.00; Si 8.78 0.02 0.00; Si 4.57 6.89 0.00; Si 6.31 5.17 0.00; Si 3.23 1.74 0.00; Si 9.38 8.61 0.00"}, "layers": [{"copies": 1, "per_nm²": 0.9, "each_further_copy_eV": {"rev-vdW-DF2": -0.95, "r²SCAN+rVV10": -1.1, "optB88-vdW": -0.91, "RPBE": -0.49, "range": "0.61 eV, 71% of their mean size (0.19 eV without RPBE)", "signs": "agree"}, "in_rev-vdW-DF2": {"copies_by_their_bonds": {"N to 1 Si": 1}, "bonds_to_the_slab_Å": {"N–Si": "1.99"}, "mean_bader_charge_e": -0.01, "work_function_eV": 4.24, "largest_move_of_a_slab_atom_Å": 0.09, "the_last_copy's_wavenumbers_cm-1": "108 158 209 330 709 717 1233 1539 1556 3219 3331 3388", "structure_Å": "N 8.04 2.79 1.36"}}, {"copies": 4, "per_nm²": 3.7, "each_further_copy_eV": {"rev-vdW-DF2": -0.34, "r²SCAN+rVV10": -0.43, "optB88-vdW": -0.3, "RPBE": 0.14, "range": "0.57 eV, 188% of their mean size (0.13 eV without RPBE)", "signs": "differ, but only by RPBE's"}, "mean_of_all_copies_eV": {"rev-vdW-DF2": -0.49, "r²SCAN+rVV10": -0.6, "optB88-vdW": -0.45, "RPBE": -0.02}, "in_rev-vdW-DF2": {"copies_by_their_bonds": {"N to 1 Si": 4}, "bonds_to_the_slab_Å": {"N–Si": "2.02 to 2.07"}, "to_the_nearest_other_copy_Å": "3.77 to 4.44", "mean_bader_charge_e": -0.08, "work_function_eV": 2.44, "largest_move_of_a_slab_atom_Å": 0.31, "the_last_copy's_wavenumbers_cm-1": "117 159 184 238 618 631 1167 1515 1536 3130 3257 3327", "structure_Å": "N 8.15 2.72 1.40; N 3.93 9.83 1.34; N 0.61 6.21 1.37; N 4.39 6.10 1.70"}}], "denser_layers": "With 5 copies PET-MAD's relaxations left no such layer: a copy rose out of contact with the slab (32 starts). DFT didn't try that count. So the last row is where the search ended, and a real layer may saturate before or after it.", "lower_structures": ["In rev-vdW-DF2, with 4 in the cell, a start in which a copy rose out of contact with the slab ended 0.45 eV a cell lower, so that layer is at best metastable."], "whether_the_methods_agree_on_further_copies": {"margin_eV": 0.05, "on_each_member's_sign": {"agree": 1, "disagree": 1}, "on_each_pair's_order": {"agree": 1, "disagree": 0}}, "at_equilibrium": {"about": "Which of these counts, or none, has the lowest free energy under 10 Pa of NH3 as an ideal gas. Every copy is given the last one's harmonic vibrations, or the nearest row's where that copy isn't bound as most are, with modes under 50 cm⁻¹ raised to that. The entropy of their arrangement is left out, so it's rough, and it says nothing of how fast the layer forms, or of whether it reacts instead.", "°C": [200, 300, 400], "copies": {"rev-vdW-DF2": [0, 0, 0], "r²SCAN+rVV10": [0, 0, 0], "optB88-vdW": [0, 0, 0], "RPBE": [0, 0, 0]}, "the_next_lowest_in_rev-vdW-DF2": ["1, at +0.25 eV a cell", "1, at +0.48 eV a cell", "1, at +0.71 eV a cell"]}, "run_times": ["a search for a fragment's layers with the learned potential PET-MAD (84 atoms): 1,123 s on 16 vCPUs (Intel Xeon).", "anneals by molecular dynamics, and relaxations with a learned potential, and not DFT, 2 runs (64 to 76 atoms): 88 to 91 s each on one shared H100.", "relaxations with a learned potential, and not DFT, 2 runs (64 to 76 atoms): 1 to 4 s each on one shared H100.", "rev-vdW-DF2 relaxation of a slab in our DFT code, 8 runs (60 to 76 atoms): 34 to 231 s each on 16 vCPUs (AMD EPYC, Intel Xeon).", "rev-vdW-DF2 single point on a slab in our DFT code, with a search for lower electronic states, 4 runs (60 to 76 atoms): 17 to 320 s each on 16 vCPUs (AMD EPYC, Intel Xeon).", "r²SCAN+rVV10 single point on a slab in our DFT code, with a search for lower electronic states, 3 runs (60 to 76 atoms): 61 to 181 s each on 16 vCPUs (AMD EPYC, Intel Xeon).", "optB88-vdW single point on a slab in our DFT code, with a search for lower electronic states, 3 runs (60 to 76 atoms): 34 to 101 s each on 16 vCPUs (AMD EPYC, Intel Xeon).", "RPBE single point on a slab in our DFT code, with a search for lower electronic states, 3 runs (60 to 76 atoms): 26 to 34 s each on 16 vCPUs (AMD EPYC, Intel Xeon).", "rev-vdW-DF2 force constants of an adsorbate by finite differences in our DFT code, 2 runs (64 to 76 atoms): 176 to 875 s each on 16 vCPUs (AMD EPYC, Intel Xeon)."]}